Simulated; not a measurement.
{"formula": "Na3In(PO4)2", "space_group": "C2/m", "property": "refractive index and optical absorption", "method": {"name": "r²SCAN by independent particles, moved to HSE06's gap, without excitons, local fields, phonons or spin–orbit coupling", "program": "dft", "known_error": "In our tests on 54 crystals with direct gaps over 1.2 eV, it missed the refractive index measured below the gap by 3% on average, while Abbe numbers were about a quarter too high, and absorption near the edge was often only half the measured."}, "notes": ["The remaining notes are on the crystal's structure and ground state.", "The gap in r²SCAN is typically 20 to 30% too narrow, by our tests."], "structure": {"cell": {"a": 8.636, "b": 5.465, "c": 7.023, "beta": 90.14}, "sites": [["Na", "2a", 0, 0, 0], ["Na", "4i", 0.3104, 0, 0.7852], ["In", "2c", 0, 0, 0.5], ["P", "4i", 0.3469, 0, 0.2774], ["O", "4i", 0.2454, 0, 0.4571], ["O", "4i", 0.2494, 0, 0.0989], ["O", "8j", 0.0452, 0.2701, 0.7214]], "relaxed_in": "r²SCAN", "starting_structure": "a measured one from the Crystallography Open Database"}, "values": {"refractive_index_at_long_wavelengths": 1.61, "electronic_permittivity": 2.6, "refractive_index_at_589_nm": 1.63, "refractive_index_at_589_nm_by_polarisation": {"at 32° from c": 1.62, "along b": 1.62, "at 32° from a": 1.64}, "birefringence_at_long_wavelengths": 0.019, "birefringence_at_589_nm": 0.02, "abbe_number": 67, "onset_of_direct_absorption_at_1_per_μm_eV": 6.44, "onset_above_band_gap_eV": 1.07, "onset_of_direct_absorption_at_10_per_μm_eV": 7.12, "direct_absorption_at_589_nm_per_μm": 0, "efficiency_of_an_ideal_solar_cell_0.5_μm_thick_by_direct_absorption_percent": 0.0}, "ground_state": {"method": "r²SCAN", "program": "dft", "energy_above_hull_meV_per_atom": 0, "magnetic_order": "none"}, "notes_on_the_results": {"notes": ["Every transition is moved up by 1.15 eV, which makes the least direct gap 5.68 eV, as in HSE06. The band gap in HSE06 is 5.37 eV, and without phonons nothing is absorbed between the two.", "The transition across r²SCAN's least direct gap, at Γ, is weak: its Kane energy 2|p|²/m is 0.03 eV, as a mean over polarisations. The first transition at that point whose mean Kane energy is 1 eV or more lies 1.38 eV higher.", "Direct absorption that is under 1 per μm, but can still matter in a thick piece, begins at the least direct gap of 5.68 eV.", "Some polarisation reaches 1 per μm at 6.29 eV, and at 6.75 eV all of them do, a spread of 0.46 eV. The first polarisation lies along b and the last at 35° from a, 90° apart.", "Up to 13 eV, the mean ε₂, smoothed by 0.1 eV, has peaks of 1.3 at 7.6 eV, 1.2 at 9.3 eV and 3.4 at 11.4 eV.", "The onsets share the error of HSE06's gap. In our tests on crystals other than halides to which it gave 4 to 6 eV, HSE06 missed 14 measured band gaps by 0.4 eV on average, nearly always too narrow, and 28 edges of absorption by as much, either way.", "The remaining notes are on the crystal's structure and ground state.", "The crystal's relaxation began in space group P2_1/m with 28 atoms in the primitive cell, and ended within 0.03 Å of the higher symmetry of space group C2/m."]}, "run_times": {"this_property": ["HSE06 single point with band energies (14 atoms, 36 k-points, bands at 3 k-points): 13 s on 16 vCPUs (AMD EPYC).", "r²SCAN single point with independent-particle optics (14 atoms, 96 k-points, 48-point k-mesh for the optics, 88 bands, k·p interpolation between the k-points): 48 s on 4 vCPUs (AMD EPYC).", "r²SCAN single point with independent-particle optics (14 atoms, 96 k-points, 1 k-point for the optics, 26 empty bands): 10 s on 4 vCPUs (AMD EPYC).", "Together these used 7.3 vCPU-minutes."]}}